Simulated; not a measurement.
{"formula": "Ba2SrFe2O6", "space_group": "I4/mmm", "property": "altermagnetism and spin splitting", "method": {"name": "r²SCAN+U (U = 2.5 eV on Fe)", "program": "dft", "known_error": "Its classing of a given order agreed with a second analysis for all 137 antiferromagnets in our tests, so it is as sure as the calculated order and structure."}, "notes": ["The remaining notes are on the crystal's structure and ground state.", "In our tests on oxides, the gap in r²SCAN with a U missed measured ones by 0.5 eV on average, and was about as often too wide as too narrow.", "r²SCAN+U can choose the wrong magnetic order, or give one to a crystal that really has none."], "values": {"is_altermagnet": false, "largest_spin_moment_within_a_sphere_μB": 3.75}, "structure": {"cell": {"a": 3.971, "c": 20.779}, "sites": [["Ba", "4e", 0, 0, 0.1789], ["Sr", "2a", 0, 0, 0], ["Fe", "4e", 0, 0, 0.4026], ["O", "4e", 0, 0, 0.3109], ["O", "8g", 0, 0.5, 0.0803]], "relaxed_in": "r²SCAN+U (U = 2.5 eV on Fe)", "starting_structure": "a calculated one from the Open Quantum Materials Database"}, "ground_state": {"method": "r²SCAN+U", "program": "dft", "energy_above_hull_meV_per_atom": 0, "magnetic_order": "antiferromagnetic"}, "notes_on_the_results": {"notes": ["In the calculated order, spins are opposed in all of the Fe–Fe pairs at 3.97 Å and in all at 4.05 Å. The real crystal's pattern can be another.", "It isn't an altermagnet, since a translation takes one spin's atoms to the other's, which makes the two spins' bands the same at every k-point. None of the orders that were searched is one."]}}